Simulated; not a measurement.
{"series": "The ions of HfCl2(OMe)ₙ, in the gas", "what_changes": "the number of OMe ligands, n", "about": "These values are gathered from the members' own records, and the series may have further members that aren't given here. A pair of members is compared in the methods that have both. The methods disagree on it if two put it in opposite orders, each by more than any stated margin, and it's otherwise too close to tell if one is within that margin. Signs are counted likewise. A percentage is null where the mean size is within the margin. Agreement between methods doesn't show that they're right.", "quantities": [{"quantity": "the vertical ionisation energy, in eV", "methods_and_checks": ["Single points in PySCF, in a triple-zeta basis with diffuse functions (quadruple zeta for CCSD(T)), on ωB97X-D3(BJ) structures, with a shared spin–orbit shift and, unless the value is vertical, zero-point energy. A member may never have been made. The check that follows covers only the members that are marked as within it. On 24 measured vertical ionisation energies of transition metals' compounds (d⁰ and d¹⁰ halides and oxides, metallocenes and two carbonyls), ωB97M-V is off by a mean of 0.22 eV (2.3%), which passes the limit of 5% that was set beforehand, as do its trends."], "members": [{"member": "HfCl2", "note": "In the reference determinant of CCSD(T), HfCl2 is a mixture of spins (⟨S²⟩ is 0.51, against 0.00 for a pure singlet), which makes CCSD(T) and B2GP-PLYP-D3(BJ) less sure.", "ωB97M-V": 8.28, "PBE0-D3(BJ)": 8.09, "r²SCAN-D4": 8.15, "B2GP-PLYP-D3(BJ)": 8.03, "CCSD(T)": 8.15}, {"member": "HfCl2(OMe)", "ωB97M-V": 7.38, "PBE0-D3(BJ)": 7.41, "r²SCAN-D4": 7.46, "B2GP-PLYP-D3(BJ)": 7.34, "CCSD(T)": 7.36}, {"member": "HfCl2(OMe)2", "ωB97M-V": 10.73, "PBE0-D3(BJ)": 10.19, "r²SCAN-D4": 9.79, "B2GP-PLYP-D3(BJ)": 10.67, "CCSD(T)": 10.86}], "agreement": {"margin": 0.05, "all methods": {"on_each_member's_sign": {"agree": 3, "disagree": 0}, "on_each_pair's_order": {"agree": 3, "disagree": 0}}, "PBE0-D3(BJ) against ωB97M-V": {"on_each_member's_sign": {"agree": 3, "disagree": 0}, "on_each_pair's_order": {"agree": 3, "disagree": 0}, "mean_difference": -0.233, "mean_absolute_difference_as_percent_of_the_mean_size": 2.9, "mean_absolute_difference_in_changes_between_members_as_percent_of_their_mean_size": 17.0}, "r²SCAN-D4 against ωB97M-V": {"on_each_member's_sign": {"agree": 3, "disagree": 0}, "on_each_pair's_order": {"agree": 3, "disagree": 0}, "mean_difference": -0.33, "mean_absolute_difference_as_percent_of_the_mean_size": 4.4, "mean_absolute_difference_in_changes_between_members_as_percent_of_their_mean_size": 30.4}, "B2GP-PLYP-D3(BJ) against ωB97M-V": {"on_each_member's_sign": {"agree": 3, "disagree": 0}, "on_each_pair's_order": {"agree": 3, "disagree": 0}, "mean_difference": -0.117, "mean_absolute_difference_as_percent_of_the_mean_size": 1.3, "mean_absolute_difference_in_changes_between_members_as_percent_of_their_mean_size": 6.3}, "CCSD(T) against ωB97M-V": {"on_each_member's_sign": {"agree": 3, "disagree": 0}, "on_each_pair's_order": {"agree": 3, "disagree": 0}, "mean_difference": -0.00667, "mean_absolute_difference_as_percent_of_the_mean_size": 1.1, "mean_absolute_difference_in_changes_between_members_as_percent_of_their_mean_size": 7.8}}}, {"quantity": "the adiabatic ionisation energy, in eV", "methods_and_checks": ["Single points in PySCF, in a triple-zeta basis with diffuse functions (quadruple zeta for CCSD(T)), on ωB97X-D3(BJ) structures, with a shared spin–orbit shift and, unless the value is vertical, zero-point energy. A member may never have been made. Each ion has the lowest form that any start reached. Other isomers weren't searched for, and may lie lower. The check that follows covers only the members that are marked as within it. On 23 measured adiabatic ionisation energies of transition metals' compounds (small oxides, carbonyls, Cp compounds and three monofluorides), ωB97M-V is off by a mean of 0.22 eV (2.9%), which passes the limit of 5% that was set beforehand, as do its trends."], "members": [{"member": "HfCl2", "note": "In the reference determinant of CCSD(T), HfCl2 is a mixture of spins (⟨S²⟩ is 0.51, against 0.00 for a pure singlet), which makes CCSD(T) and B2GP-PLYP-D3(BJ) less sure.", "ωB97M-V": 7.66, "PBE0-D3(BJ)": 7.4, "r²SCAN-D4": 7.34, "B2GP-PLYP-D3(BJ)": 7.46, "CCSD(T)": 7.61}, {"member": "HfCl2(OMe)", "ωB97M-V": 7.12, "PBE0-D3(BJ)": 7.11, "r²SCAN-D4": 7.13, "B2GP-PLYP-D3(BJ)": 7.09, "CCSD(T)": 7.14}, {"member": "HfCl2(OMe)2", "ωB97M-V": 10.08, "PBE0-D3(BJ)": 9.9, "r²SCAN-D4": 9.76, "B2GP-PLYP-D3(BJ)": 10.18, "CCSD(T)": 10.25}], "agreement": {"margin": 0.05, "all methods": {"on_each_member's_sign": {"agree": 3, "disagree": 0}, "on_each_pair's_order": {"agree": 3, "disagree": 0}}, "PBE0-D3(BJ) against ωB97M-V": {"on_each_member's_sign": {"agree": 3, "disagree": 0}, "on_each_pair's_order": {"agree": 3, "disagree": 0}, "mean_difference": -0.15, "mean_absolute_difference_as_percent_of_the_mean_size": 1.8, "mean_absolute_difference_in_changes_between_members_as_percent_of_their_mean_size": 8.4}, "r²SCAN-D4 against ωB97M-V": {"on_each_member's_sign": {"agree": 3, "disagree": 0}, "on_each_pair's_order": {"agree": 3, "disagree": 0}, "mean_difference": -0.21, "mean_absolute_difference_as_percent_of_the_mean_size": 2.6, "mean_absolute_difference_in_changes_between_members_as_percent_of_their_mean_size": 11.1}, "B2GP-PLYP-D3(BJ) against ωB97M-V": {"on_each_member's_sign": {"agree": 3, "disagree": 0}, "on_each_pair's_order": {"agree": 3, "disagree": 0}, "mean_difference": -0.0433, "mean_absolute_difference_as_percent_of_the_mean_size": 1.3, "mean_absolute_difference_in_changes_between_members_as_percent_of_their_mean_size": 10.1}, "CCSD(T) against ωB97M-V": {"on_each_member's_sign": {"agree": 3, "disagree": 0}, "on_each_pair's_order": {"agree": 3, "disagree": 0}, "mean_difference": 0.0467, "mean_absolute_difference_as_percent_of_the_mean_size": 1.0, "mean_absolute_difference_in_changes_between_members_as_percent_of_their_mean_size": 7.4}}}, {"quantity": "the adiabatic electron affinity, in eV", "methods_and_checks": ["Single points in PySCF, in a triple-zeta basis with diffuse functions (quadruple zeta for CCSD(T)), on ωB97X-D3(BJ) structures, with a shared spin–orbit shift and, unless the value is vertical, zero-point energy. A member may never have been made. Each ion has the lowest form that any start reached. Other isomers weren't searched for, and may lie lower. The check that follows covers only the members that are marked as within it. On 36 measured adiabatic electron affinities of transition metals' compounds (mostly oxides and carbonyls, with only two halides), ωB97M-V is off by a mean of 0.20 eV (9.8%), which passes the limit of 12% that was set beforehand, as do its trends."], "members": [{"member": "HfCl2", "note": "In the reference determinant of CCSD(T), HfCl2 is a mixture of spins (⟨S²⟩ is 0.51, against 0.00 for a pure singlet), which makes CCSD(T) and B2GP-PLYP-D3(BJ) less sure.", "ωB97M-V": 1.25, "PBE0-D3(BJ)": 1.28, "r²SCAN-D4": 1.24, "B2GP-PLYP-D3(BJ)": 1.35, "CCSD(T)": 1.35}, {"member": "HfCl2(OMe)", "ωB97M-V": 0.95, "PBE0-D3(BJ)": 0.84, "r²SCAN-D4": 0.75, "B2GP-PLYP-D3(BJ)": 0.95, "CCSD(T)": 1.07}, {"member": "HfCl2(OMe)2", "ωB97M-V": 0.13, "PBE0-D3(BJ)": 0.13, "r²SCAN-D4": 0.19, "B2GP-PLYP-D3(BJ)": 0.05, "CCSD(T)": 0.13}], "agreement": {"margin": 0.05, "all methods": {"on_each_member's_sign": {"agree": 2, "disagree": 0, "too_close_to_tell": 1}, "on_each_pair's_order": {"agree": 3, "disagree": 0}}, "PBE0-D3(BJ) against ωB97M-V": {"on_each_member's_sign": {"agree": 3, "disagree": 0}, "on_each_pair's_order": {"agree": 3, "disagree": 0}, "mean_difference": -0.0267, "mean_absolute_difference_as_percent_of_the_mean_size": 6.0, "mean_absolute_difference_in_changes_between_members_as_percent_of_their_mean_size": 12.5}, "r²SCAN-D4 against ωB97M-V": {"on_each_member's_sign": {"agree": 3, "disagree": 0}, "on_each_pair's_order": {"agree": 3, "disagree": 0}, "mean_difference": -0.05, "mean_absolute_difference_as_percent_of_the_mean_size": 11.6, "mean_absolute_difference_in_changes_between_members_as_percent_of_their_mean_size": 23.2}, "B2GP-PLYP-D3(BJ) against ωB97M-V": {"on_each_member's_sign": {"agree": 2, "disagree": 0, "too_close_to_tell": 1}, "on_each_pair's_order": {"agree": 3, "disagree": 0}, "mean_difference": 0.00667, "mean_absolute_difference_as_percent_of_the_mean_size": 7.7, "mean_absolute_difference_in_changes_between_members_as_percent_of_their_mean_size": 16.1}, "CCSD(T) against ωB97M-V": {"on_each_member's_sign": {"agree": 3, "disagree": 0}, "on_each_pair's_order": {"agree": 3, "disagree": 0}, "mean_difference": 0.0733, "mean_absolute_difference_as_percent_of_the_mean_size": 9.4, "mean_absolute_difference_in_changes_between_members_as_percent_of_their_mean_size": 10.7}}}, {"quantity": "the peak of the total cross section for ionisation by electrons, in Å²", "methods_and_checks": ["The binary-encounter-Bethe (BEB) model, on PySCF's Hartree–Fock orbitals with its threshold moved to DFT's ionisation energy, or on G₀W₀'s levels from ωB97X-D3(BJ). Both have core potentials beyond Ne. On 1 measured peak cross section of a transition metal's compound, BEB on Hartree–Fock's levels is off by 0.30 Å² (2.0%), but that is too few to judge."], "members": [{"member": "HfCl2", "note": "In the reference determinant of CCSD(T), HfCl2 is a mixture of spins (⟨S²⟩ is 0.51, against 0.00 for a pure singlet), which makes CCSD(T) and B2GP-PLYP-D3(BJ) less sure.", "BEB on Hartree–Fock's levels": 11.0, "BEB on G₀W₀'s levels": 12.1}, {"member": "HfCl2(OMe)", "BEB on Hartree–Fock's levels": 14.3, "BEB on G₀W₀'s levels": 16.2}, {"member": "HfCl2(OMe)2", "BEB on Hartree–Fock's levels": 17.8, "BEB on G₀W₀'s levels": 20.4}], "agreement": {"BEB on G₀W₀'s levels against BEB on Hartree–Fock's levels": {"on_each_member's_sign": {"agree": 3, "disagree": 0}, "on_each_pair's_order": {"agree": 3, "disagree": 0}, "mean_difference": 1.87, "mean_absolute_difference_as_percent_of_the_mean_size": 13.0, "mean_absolute_difference_in_changes_between_members_as_percent_of_their_mean_size": 22.1}}}, {"quantity": "the mean static electronic polarisability, in Å³", "methods_and_checks": ["ωB97M-V without its VV10 term, in PySCF, with all electrons in x2c-TZVPPall and diffuse functions. The polarisability is the electronic part alone, from the dipole in small static fields. The check that follows covers only the members that are marked as within it. On 16 measured polarisabilities (of hydrides, halides, three metallocenes and OsO4), ωB97M-V is off by a mean of 0.31 Å³ (3.6%), which passes the limit of 6% that was set beforehand, as do its trends."], "members": [{"member": "HfCl2", "note": "In the reference determinant of CCSD(T), HfCl2 is a mixture of spins (⟨S²⟩ is 0.51, against 0.00 for a pure singlet), which makes CCSD(T) and B2GP-PLYP-D3(BJ) less sure.", "ωB97M-V": 12.6}, {"member": "HfCl2(OMe)", "ωB97M-V": 13.6}, {"member": "HfCl2(OMe)2", "ωB97M-V": 15.3}]}]}